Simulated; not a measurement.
{"formula": "ZrCuAuAl", "space_group": "P6_3mc", "property": "relaxed structure and formation energy", "method": {"name": "r²SCAN", "program": "our DFT code", "known_error": "On alloys and other crystals with few anions or none in our tests, it missed measured formation enthalpies by 0.05 eV per atom and volumes by 1.5% on average. Its competing phases and elements may have used any of our builds. Put on one zero, their energies agreed within 0.13 meV per atom in nine of ten, but about one magnetic run in fifty ended in another state."}, "notes": ["A learned potential took the relaxation's first steps, and DFT finished it. No distortion of lower symmetry was looked for, except any that an order of spins or orbitals brings, so the crystal may be unstable against one.", "The values with spin–orbit coupling rest on a further run, with no atom moved. All the others leave it out. In our tests on six compounds, our DFT code and VASP differed by 0.01 eV per atom on average in the coupling's effect on the formation energy.", "The hull is built from a list of measured and predicted phases of these elements, in the same method. Most of those were relaxed by a learned potential and then loosely by DFT, which in a few left the potential's cell as it was.", "In our tests the cohesive energies of 22 transition metals missed by 0.4 eV per atom on average, and a compound carries its elements' errors in proportion.", "The states at the Fermi level are averaged over about 0.1 eV.", "The formation energy is relative to ω-Zr (lower in r²SCAN than its usual form), fcc Cu, fcc Au and fcc Al.", "Our list of phases has no other structure of this formula, so none was compared."], "structure": {"cell": {"a": 4.319, "c": 8.372}, "sites": [["Zr", "2b", "1/3", "2/3", 0], ["Cu", "2b", "1/3", "2/3", 0.3379], ["Au", "2b", "1/3", "2/3", 0.661], ["Al", "2a", 0, 0, 0.2668]], "relaxed_in": "r²SCAN", "before_relaxation": {"source": "a calculated one from the Open Quantum Materials Database", "space_group": "P6_3mc", "cell": {"a": 4.351, "c": 8.421}, "sites": [["Zr", "2b", "1/3", "2/3", 0], ["Cu", "2b", "1/3", "2/3", 0.3384], ["Au", "2b", "1/3", "2/3", 0.6606], ["Al", "2a", 0, 0, 0.2674]]}}, "values": {"formation_energy_eV_per_atom": -0.51, "energy_above_hull_meV_per_atom": 23, "cohesive_energy_eV_per_atom": 4.66, "band_gap_eV": 0.0, "states_at_fermi_level_per_eV_per_atom": 0.45, "unenhanced_sommerfeld_coefficient_mJ_per_K2_per_mol_of_atoms": 1.07, "density_g_per_cm3": 9.3, "volume_Å3_per_atom": 16.91, "magnetic_order": "none", "formation_energy_with_spin_orbit_eV_per_atom": -0.537, "band_gap_with_spin_orbit_eV": 0.0, "states_at_fermi_level_with_spin_orbit_per_eV_per_atom": 0.45, "dimensions_of_bonding": 3, "is_polar": true, "nearest_neighbours_Å": {"Cu–Al": 2.56, "Au–Al": 2.65, "Zr–Cu": 2.83}, "neighbours": {"Zr": "4 Cu (1 at 2.83 and 3 at 2.84 Å), 4 Au (3 at 2.83 and 1 at 2.84 Å) and 6 Al (3 at 3.17 and 3 at 3.35 Å)", "Cu": "3 Al at 2.56 Å, 4 Au (1 at 2.70 and 3 at 2.90 Å) and 4 Zr (1 at 2.83 and 3 at 2.84 Å)", "Au": "3 Al at 2.65 Å, 4 Cu (1 at 2.70 and 3 at 2.90 Å) and 4 Zr (3 at 2.83 and 1 at 2.84 Å)", "Al": "3 Cu at 2.56 Å, 3 Au at 2.65 Å and 6 Zr (3 at 3.17 and 3 at 3.35 Å)"}, "lowest_mixture_of_other_formulas": [{"formula": "ZrAuAl", "space_group": "Pnma", "share_of_atoms": 0.63, "formation_energy_eV_per_atom": -0.689, "structure_is_from": "Alexandria"}, {"formula": "ZrCu4Au", "space_group": "F-43m", "share_of_atoms": 0.24, "formation_energy_eV_per_atom": -0.29, "structure_is_by_analogy": true}, {"formula": "Cu9Al4", "space_group": "P-43m", "share_of_atoms": 0.13, "formation_energy_eV_per_atom": -0.23, "structure_is_from": "the Materials Project"}], "energy_above_that_mixture_meV_per_atom": 23}, "notes_on_the_results": {"notes": ["No lower state came from starting with parallel or opposed spins."]}, "run_times": {"relaxation_and_ground_state": ["The learned potential PET-MAD, first guess at the structure, which DFT may not use (8 atoms): 12 s on 4 vCPUs (AMD EPYC).", "Our DFT code, r²SCAN single point, 8 runs (8 atoms): from 8 s (384 k-points, light settings) to 27 s (864 k-points) on 4 vCPUs, summing to 2.2 min.", "Our DFT code, r²SCAN single point, 3 runs (16 atoms, spin-polarised, light settings): from 14 s (192 k-points) to 16 s (160 k-points) on 16 vCPUs (AMD EPYC), summing to 45 s.", "Our DFT code, r²SCAN relaxation (8 atoms, 405 k-points, 5 steps): 23 s on 4 vCPUs (AMD EPYC).", "Our DFT code, r²SCAN relaxation (8 atoms, 864 k-points, 4 steps): 11 s on 16 vCPUs (AMD EPYC).", "Our DFT code, r²SCAN single point with band energies (8 atoms, 405 k-points, bands at 147 k-points): 25 s on 4 vCPUs (AMD EPYC).", "Our DFT code, r²SCAN single point with density of states (8 atoms, 196 k-points, 1,568-point k-mesh for the density of states): 29 s on 4 vCPUs (Intel Xeon).", "Our DFT code, r²SCAN+SOC single point with density of states (8 atoms, 196 k-points, 1,568-point k-mesh for the density of states): 22 s on 16 vCPUs (AMD EPYC).", "Together these used 35 vCPU-minutes."]}}